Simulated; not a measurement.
{"formula": "Tm2ZnS4", "space_group": "Pnma", "property": "relaxed structure and ground state", "method": {"name": "optB86b-vdW", "program": "VASP 6.6.1", "in_general": "The crystal is relaxed with density functional theory in VASP, a plane-wave PAW code, using optB86b-vdW, a nonlocal van der Waals functional, with spin. DFT starts from a learned potential's guess (PET-MAD or PET-OMat) where that lies near the starting structure, and from the starting structure too where the guess goes far. A few collinear magnetic orders are tried wherever a moment survives, and the relaxation keeps the starting symmetry unless such an order lowers it. All this is at 0 K, for perfectly ordered crystals, without zero-point energy, spin–orbit coupling or a Hubbard U. VASP gives the energies, forces and stresses, and our own optimiser moves the atoms and the cell, with the stress corrected for the finite cutoff.", "caveats": ["Tm's empty 4f level may really lie below the conduction band, and narrow the gap.", "Holding 4f in the core can leave false steps in formation energy against La and Lu, which keep it in the valence. We haven't measured them in optB86b-vdW. A frozen 4f shell overstates the lanthanides' contraction. In our r²SCAN tests against measured cells, insulators' volumes were typically 2% too large with Pr or Nd and 1 to 2% too small with Dy to Tm, against 0.5% too large with Y, La or Lu.", "Our PAW files hold the 4f electrons of Tm in the core, as those of a trivalent ion, so its 4f moments and levels are left out unless a method treats that shell by name."]}, "notes": ["Tm is calculated as trivalent, with its 4f electrons held in the core, so their moment and levels are left out."], "values": {"volume_Å3_per_atom": 22.92, "density_g_per_cm3": 5.5, "formation_energy_eV_per_atom": -1.784, "band_gap_eV": 2.29, "least_direct_gap_eV": 2.29, "magnetic_order_without_4f_moments": "none"}, "structure": {"cell": {"a": 13.271, "b": 7.727, "c": 6.257}, "sites": [["Tm", "4a", 0, 0, 0], ["Tm", "4c", 0.2348, 0.25, 0.4958], ["Zn", "4c", 0.4081, 0.25, 0.9098], ["S", "4c", 0.0718, 0.25, 0.7453], ["S", "4c", 0.4101, 0.25, 0.2748], ["S", "8d", 0.169, 0.5103, 0.2412]], "relaxed_in": "optB86b-vdW", "starting_structure": "a measured one from the Crystallography Open Database", "before_relaxation": {"space_group": "Pnma", "cell": {"a": 13.308, "b": 7.769, "c": 6.285}, "sites": [["Tm", "4a", 0, 0, 0], ["Tm", "4c", 0.2335, 0.25, 0.4944], ["Zn", "4c", 0.4074, 0.25, 0.9141], ["S", "4c", 0.0703, 0.25, 0.745], ["S", "4c", 0.41, 0.25, 0.279], ["S", "8d", 0.1682, 0.5129, 0.2421]]}}, "measured": ["Measured at an unlisted temperature: a = 13.308 Å, b = 7.769 Å and c = 6.285 Å (Lemoine et al., Acta Crystallographica C, 1990; COD 9007748). The relaxed volume is 1.3% smaller. In the measured cell, the relaxed fractional coordinates put every atom within 0.03 Å of its measured place."], "notes_on_the_results": {"notes": ["Relaxed Tm₂ZnS₄: space group Pnma, 28 atoms in the primitive cell, 22.92 Å³ per atom, 5.50 g/cm³", "Neighbours: Tm1 has 6 S (2 at 2.67, 2 at 2.68 and 2 at 2.70 Å) [TmS₆ octahedron, angles 84 to 96°]. Tm2 has 6 S (1 at 2.67, 3 at 2.71 and 2 at 2.72 Å) [TmS₆ octahedron, angles 83 to 96°]. Zn has 4 S (1 at 2.28, 2 at 2.36 and 1 at 2.38 Å) [ZnS₄ tetrahedron, angles 102 to 117°]. S1 has 1 Zn at 2.38 Å and 3 Tm (1 at 2.67 and 2 at 2.68 Å). S2 has 1 Zn at 2.28 Å and 3 Tm (2 at 2.67 and 1 at 2.71 Å). S3 has 1 Zn at 2.36 Å and 3 Tm (1 at 2.70, 1 at 2.71 and 1 at 2.72 Å). The shortest Tm–Zn distance is 3.43 Å and Tm–Tm 3.86 Å.", "Formation energy: −1.784 eV per atom, from hcp Tm (space group P6_3/mmc), hcp Zn (space group P6_3/mmc) and orthorhombic S₈ (space group Fddd).", "Holding 4f in the core can leave false steps in formation energy against La and Lu, which keep it in the valence. We haven't measured them in optB86b-vdW. A frozen 4f shell overstates the lanthanides' contraction. In our r²SCAN tests against measured cells, insulators' volumes were typically 2% too large with Pr or Nd and 1 to 2% too small with Dy to Tm, against 0.5% too large with Y, La or Lu. Tm's empty 4f level may really lie below the conduction band, and narrow the gap.", "Magnetism: no moments survive from a start with parallel spins. Tm's 4f moment is left out, since its 4f electrons are held in the core.", "Band gap (optB86b-vdW): 2.29 eV, direct, at Γ."]}, "run_times": {"this_calculation": ["The learned potential PET-OMat, first guess at the structure, which DFT may not use (28 atoms): 7 s on 4 vCPUs (Intel Xeon).", "VASP, optB86b-vdW single point, 2 runs (28 atoms): 91 s (8 k-points, spin-polarised, light settings) and 2.8 min (36 k-points) on 32 vCPUs (Intel Xeon).", "The learned potential PET-OMat, finite-difference Hessian to precondition DFT's relaxation (28 atoms): 10 s on 4 vCPUs (Intel Xeon).", "VASP, optB86b-vdW relaxation (28 atoms, 8 k-points, 3 steps): 4.3 min on 32 vCPUs (Intel Xeon).", "VASP, optB86b-vdW single point with band energies (28 atoms, 18 k-points, bands at 40 k-points): 5.1 min on 32 vCPUs (Intel Xeon).", "Together these used 7.3 vCPU-hours."]}}